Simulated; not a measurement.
{"formula": "Rb5TlCl6", "space_group": "C2/m", "property": "band gap", "method": {"name": "HSE06, without phonons or spin–orbit coupling, but for the values that name the coupling", "program": "dft", "known_error": "In our tests on ten halides of Tl or Pb, HSE06 without spin–orbit coupling missed the measured gap by 0.3 eV on average, either way."}, "notes": ["The change that spin–orbit coupling makes to the gap is from HSE06 made self-consistent with it.", "In our tests on five halides of Tl or Pb, HSE06's gap with the coupling was 0.4 to 1.0 eV narrower than the measured one.", "Coordinates of k are in the reciprocal axes of the conventional cell."], "values": {"band_gap_eV": 5.56, "gap_type": "direct", "valence_top_at": "zone-boundary point k = (0, 0, 0.5)", "conduction_bottom_at": "zone-boundary point k = (0, 0, 0.5)", "least_direct_gap_eV": 5.56, "band_gap_with_spin_orbit_eV": 5.18, "least_direct_gap_with_spin_orbit_eV": 5.18}, "structure": {"cell": {"a": 7.978, "b": 13.817, "c": 7.976, "beta": 109.47}, "sites": [["Rb", "2a", 0, 0, 0], ["Rb", "4g", 0, 0.3337, 0], ["Rb", "4h", 0, 0.1668, 0.5], ["Tl", "2d", 0, 0.5, 0.5], ["Cl", "4i", 0.2524, 0, 0.7477], ["Cl", "8j", 0.248, 0.3349, 0.7486]], "relaxed_in": "r²SCAN+rVV10", "starting_structure": "a calculated one from the Alexandria database"}, "ground_state": {"method": "r²SCAN+rVV10", "program": "dft", "energy_above_hull_meV_per_atom": 10, "band_gap_eV": 4.93, "band_gap_with_spin_orbit_eV": 4.53, "magnetic_order": "none"}, "run_times": {"this_property": ["HSE06 single point with band energies, 2 runs (12 atoms): 13 s (12 k-points, bands at 1 k-point) and 49 s (18 k-points, bands at 6 k-points) on 16 vCPUs (Intel Xeon).", "HSE06+SOC single point with band energies (12 atoms, 12 k-points, bands at 1 k-point): 68 s on 16 vCPUs (Intel Xeon).", "Together these used 35 vCPU-minutes."]}}